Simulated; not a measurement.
{"formula": "Cs6SI2Cl2", "space_group": "C2/m", "property": "spin–orbit splittings at the band edges", "method": {"name": "r²SCAN with spin–orbit coupling", "program": "dft", "known_error": "In our tests on 11 semiconductors with no atom heavier than tellurium, r²SCAN's split-off energies were typically 5% under the measured ones (in Carrier and Wei, arXiv:cond-mat/0403409), while its gaps are usually too narrow, and its spin splittings have had only one test against measurement (Sakano et al., arXiv:1205.3005)."}, "notes": ["The bands, and so the gap, were made self-consistent with spin–orbit coupling, with no atom moved.", "The crystal has an inversion, which with time reversal keeps every level twofold, so no band's spins are split.", "Coordinates of k are in the reciprocal axes of the conventional cell.", "The remaining notes are on the crystal's structure and ground state.", "The gap in r²SCAN+rVV10 is typically 20 to 30% too narrow, by our tests."], "structure": {"cell": {"a": 8.75, "b": 15.025, "c": 9.286, "beta": 108.08}, "sites": [["Cs", "4i", 0.2418, 0, 0.7871], ["Cs", "8j", 0.2247, 0.1667, 0.2045], ["S", "2a", 0, 0, 0], ["I", "4h", 0, 0.1733, 0.5], ["Cl", "4g", 0, 0.3384, 0]], "relaxed_in": "r²SCAN+rVV10", "starting_structure": "a calculated one from the Alexandria database"}, "values": {"r²SCAN_gap_without_the_coupling_eV": 2.3, "r²SCAN_gap_with_the_coupling_eV": 2.29, "valence_top_at": "near k = (0.1, 0.52, 0.21)", "conduction_bottom_at": "Γ", "valence_spin_splitting_meV": 0, "valence_spin_splitting_coefficient_α_eV_Å": 0, "conduction_spin_splitting_meV": 0, "conduction_spin_splitting_coefficient_α_eV_Å": 0}, "ground_state": {"method": "r²SCAN+rVV10", "program": "dft", "energy_above_hull_meV_per_atom": 81, "magnetic_order": "none"}, "notes_on_the_results": {"notes": ["Without the coupling, the valence edge at the zone-boundary point k = (0.5, 0.5, 0) has three levels within 47 meV. With it, the second pair of levels there lies 32 meV lower than the first, and the third 54 meV lower. The closest fit to one threefold level has a split-off energy of 21 meV. That doesn't count as a value, since unrelated levels can fit so small an energy by chance.", "Without the coupling, the conduction edge isn't a threefold level that lies clear of the other bands, so it gets no split-off energy."]}, "run_times": {"this_property": ["r²SCAN single point, 2 runs (11 atoms): 16 s (3×3×3 k-mesh) and 40 s (84 k-points) on 4 vCPUs (Intel Xeon).", "r²SCAN single point with band energies, 2 runs (11 atoms, 3×3×3 k-mesh): 9 s (bands at 59 k-points) and 13 s (bands at 55 k-points) on 16 vCPUs (Intel Xeon).", "r²SCAN+SOC single point with band energies (11 atoms, 3×3×3 k-mesh, with a search for the band edges over many further k-points): 26 s on 16 vCPUs (Intel Xeon).", "Together these used 17 vCPU-minutes."]}}